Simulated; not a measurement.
{"formula": "Rh5In4Sn", "space_group": "P4/mmm", "property": "orbital make-up of the electronic states", "method": {"name": "r²SCAN, with Löwdin's projections of the states", "program": "our DFT code", "known_error": "In our tests on 61 crystals, our DFT code and VASP agreed within 0.05 eV on a centre and 1 point on a share nine times in ten, but another choice of orbitals often changes a share by 10 to 60% of itself, and typically moves a centre by 0.1 eV, or by 0.3 for an early metal's d and 0.7 for a metal's p."}, "notes": ["Our DFT code projects the states on free atoms' orbitals, made orthogonal by Löwdin's method, and our own script averages over energy, so counts and shares are approximate.", "A shell's centre is the mean energy of the middle 80% of its filled states, over all its element's atoms, and its marks are the means around their 10% and 90% points. Its count includes its share of the bonds, so a formally empty shell has one too.", "Energies are from the Fermi level, and states are counted down to −12 eV, or −17 for In 5s, In 5p, Sn 5s and Sn 5p. A shell may have gaps between its marks, so its centre is a mean and needn't be a level. Weight in a distant band can pull a mark far out, and the centre too.", "Densities of states are of both spins, and are converged to about 5%, except beside narrow peaks and in dips. Those at the Fermi level are averaged over about 0.1 eV, so beside a steep edge they take in its tail.", "The rest of the states lies in shells that aren't named, such as most elements' outer s, or in no orbital, as between the atoms. Most metals' empty p shells aren't projected on, so their neighbours' counts and shares take in part of that weight.", "These states are calculated without spin–orbit coupling, which would split In 5p and Sn 5p."], "structure": {"cell": {"a": 3.12, "c": 17.01}, "sites": [["Rh", "1a", 0, 0, 0], ["Rh", "2g", 0, 0, 0.1984], ["Rh", "2g", 0, 0, 0.4027], ["In", "2h", 0.5, 0.5, 0.099], ["In", "2h", 0.5, 0.5, 0.2976], ["Sn", "1d", 0.5, 0.5, 0.5]], "relaxed_in": "r²SCAN", "starting_structure": "a calculated one from the Alexandria database"}, "values": {"filled_shells": {"Rh 4d": {"electrons_per_atom": 8.5, "centre_eV": -2.56, "lower_mark_eV": -4.6, "upper_mark_eV": -1.2}, "In 5s": {"electrons_per_atom": 1.0, "centre_eV": -6.97, "lower_mark_eV": -9.2, "upper_mark_eV": -4.2}, "In 5p": {"electrons_per_atom": 2.0, "centre_eV": -4.21, "lower_mark_eV": -7.9, "upper_mark_eV": -1.4}, "Sn 5s": {"electrons_per_atom": 1.2, "centre_eV": -8.91, "lower_mark_eV": -11.2, "upper_mark_eV": -4.1}, "Sn 5p": {"electrons_per_atom": 2.5, "centre_eV": -4.8, "lower_mark_eV": -8.5, "upper_mark_eV": -1.7}}, "states_at_the_fermi_level_per_eV_per_atom": 0.39, "mean_states_per_eV_per_atom_in_ranges_from_the_fermi_level": {"−1.5 to 0 eV": 0.56, "−0.3 to 0 eV": 0.37, "0 to 0.3 eV": 0.42, "0 to 1.5 eV": 0.42}, "shares_at_the_fermi_level_percent": {"Rh 4d": 65, "In 5p": 17, "Sn 5p": 7, "In 5s": 3, "Sn 5s": 3, "the rest": 6}, "states_at_the_fermi_level_per_eV_per_atom_of_its_element": {"Rh 4d": 0.51, "In 5s": 0.029, "In 5p": 0.16, "Sn 5s": 0.1, "Sn 5p": 0.29}}, "ground_state": {"method": "r²SCAN", "program": "our DFT code", "energy_above_hull_meV_per_atom": 31, "magnetic_order": "none"}, "notes_on_the_results": {"notes": ["Within 1.5 eV of the Fermi level the density of states, per eV and atom and averaged over about 0.1 eV, is highest (1.78) at the lower end of that range. Within 1.5 eV of the Fermi level it is lowest (0.29) at the upper end of that range."]}, "run_times": {"this_property": ["Our DFT code, r²SCAN single point with density of states (10 atoms, 363 k-points, 1,764-point k-mesh for the density of states): 19 s on 16 vCPUs (AMD EPYC)."]}}